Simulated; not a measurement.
{"formula": "Ca2NiNb2O8", "space_group": "C2/c", "property": "refractive index and optical absorption", "method": {"name": "r²SCAN+U by independent particles, moved to HSE06's gap, without excitons, local fields, phonons or spin–orbit coupling", "program": "dft", "known_error": "We have no test on magnets, and in our tests on 54 other crystals with direct gaps over 1.2 eV, it missed the refractive index measured below the gap by 3% on average."}, "notes": ["In a magnet one shift for all transitions is crude, and those within an ion's own shell, which colour many such crystals, are missing.", "The onsets share the error of HSE06's gap. In our tests on 44 magnetic insulators of 3d metals, HSE06 missed the measured gap, mostly an edge of absorption, by 0.7 eV on average, and was usually too wide.", "Coordinates of k are in the reciprocal axes of the conventional cell.", "The remaining notes are on the crystal's structure and ground state.", "In our tests on oxides of divalent Mn or Ni, the gap in r²SCAN with a U was mostly too narrow, by up to 1.8 eV.", "r²SCAN+U can choose the wrong magnetic order, or give one to a crystal that really has none."], "caution": "The crystal's structure or ground state is in some doubt; see the notes after the results.", "structure": {"cell": {"a": 18.664, "b": 6.181, "c": 5.432, "beta": 91.01}, "sites": [["Ca", "8f", 0.2073, 0.193, 0.2443], ["Ni", "4e", 0, 0.1348, 0.25], ["Nb", "8f", 0.1091, 0.3421, 0.7622], ["O", "8f", 0.0556, 0.1409, 0.5847], ["O", "8f", 0.0684, 0.3695, 0.0996], ["O", "8f", 0.1818, 0.4451, 0.5199], ["O", "8f", 0.1826, 0.1439, 0.8466]], "relaxed_in": "r²SCAN+U (U = 2.4 eV on Ni)", "starting_structure": "a calculated one from the Materials Project"}, "values": {"refractive_index_at_long_wavelengths": 2.09, "electronic_permittivity": 4.38, "refractive_index_at_589_nm": 2.15, "refractive_index_at_589_nm_by_polarisation": {"at 19° from a": 2.12, "along b": 2.14, "at 20° from c": 2.17}, "birefringence_at_long_wavelengths": 0.053, "birefringence_at_589_nm": 0.055, "abbe_number": 30, "onset_of_direct_absorption_at_1_per_μm_eV": 4.81, "onset_above_band_gap_eV": 0.36, "onset_of_direct_absorption_at_10_per_μm_eV": 5.02, "direct_absorption_at_589_nm_per_μm": 0, "efficiency_of_an_ideal_solar_cell_0.5_μm_thick_by_direct_absorption_percent": 0.0}, "ground_state": {"method": "r²SCAN+U", "program": "dft", "energy_above_hull_meV_per_atom": 114, "magnetic_order": "ferromagnetic", "kind_of_order_is_decided_in_this_method": false}, "notes_on_the_results": {"notes": ["Every transition is moved up by 1.03 eV, which makes the least direct gap 4.74 eV, as in HSE06. The band gap in HSE06 is 4.45 eV, and without a phonon or the flip of a spin nothing is absorbed between the two.", "The transition across r²SCAN+U's least direct gap, at the zone-boundary point k = (1, 0, 0), is forbidden or nearly so: its Kane energy 2|p|²/m is under 0.01 eV. The first transition at that point whose mean Kane energy is 1 eV or more lies 1.09 eV higher.", "The polarisations' onsets lie close together: their spread, from where one reaches 1 per μm to where all do, is 0.06 eV.", "Up to 12 eV, the mean ε₂, smoothed by 0.1 eV, has peaks of 5.6 at 6.5 eV and 5.5 at 9.1 eV.", "The remaining notes are on the crystal's structure and ground state.", "The magnetic order is undecided, since the lowest states are too close to rank with confidence.", "The gap depends on the order: in r²SCAN+U and on the same k-points, another state, with opposed spins and no net moment, has a gap that is 0.10 eV wider."]}, "run_times": {"this_property": ["HSE06 single point with band energies (26 atoms, 18 k-points, bands at 9 k-points, spin-polarised): 63 s on 16 vCPUs (AMD EPYC).", "r²SCAN+U single point with independent-particle optics (26 atoms, 120 k-points, 60-point k-mesh for the optics, 235 bands, k·p interpolation between the k-points, spin-polarised): 82 s on 16 vCPUs (AMD EPYC).", "r²SCAN+U single point with independent-particle optics (26 atoms, 120 k-points, 1 k-point for the optics, 93 empty bands, spin-polarised): 47 s on 16 vCPUs (AMD EPYC).", "Together these used 51 vCPU-minutes."]}}